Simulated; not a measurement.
{"step": "Ni(dmap)2* → Ni(dmap)* + dmap*", "abbreviations": {"dmap": "1-dimethylamino-2-propoxide, C5H12NO"}, "face": "NiAl(100)", "about": "Part of a network of reactions for the thermal atomic layer deposition of NiAl on itself. The slab was cut from the crystal at rev-vdW-DF2's lattice (a = 2.881 Å), and is 8.6 Å thick, with its lowest 57% of atoms held and Al outermost. In rev-vdW-DF2 its surface energy is 26% above that of the lowest face that was tried, (110), at chemical potentials midway between those of the film's equilibria with its two neighbouring solids. In rev-vdW-DF2's tests of this slab with Cl, CO and an adatom, a finer k-mesh than the energies' moved an energy of adsorption by up to 0.02 eV (1.4%), a wider cell (where the site was the same) by 0.007 eV (0.4%), and more held layers by 0.03 eV (1.9%), where the percentages are of those energies' mean size.", "method": "Plane-wave PAW DFT in our DFT code. rev-vdW-DF2 made the structures and vibrations, from starts that learned potentials proposed, and r²SCAN+rVV10, optB88-vdW and RPBE are single points on those structures. optB88-vdW is close kin to rev-vdW-DF2, so their agreement shows little, and RPBE has no dispersion, so it binds large fragments too weakly. A star marks what is adsorbed. Each fragment is alone in its cell on a clean face, where a film that grows is crowded and rough. Energies are electronic, with no zero-point energy unless they say so. The slab is Al72Ni54, with its lowest 72 atoms held, in a cell of 1.49 nm² by 27.5 Å, with a dipole correction. Its k-mesh is 2×2 shifted for structures and 3×3 shifted for energies, which are extrapolated from a Gaussian smearing of 0.2 eV. Each energy had a search for lower electronic states. rev-vdW-DF2's also tested for a magnet, and the other methods have spin only where it found one. Wavenumbers are with the slab held still, so by the reduced mass the stretch of a bond to one of its atoms is too low, by up to about half where that atom is much the lighter. Reactants and products are each at their lowest found, and apart, from runs that aren't among those timed here. For a metal complex that any cycle doses, a whole silane, H2, O2, O3 and N2O, that is only among the forms in which it lands from the gas. Free molecules and solids were relaxed in rev-vdW-DF2 too, in cells and meshes of their own, and each method has one cutoff for them and the slab. Atoms count as bonded within 1.22 times the sum of their covalent radii plus 0.1 Å, and hollows of different stacking aren't told apart.", "search": "The learned potential PET-MAD began 32 scans, and refined the lowest, which it also tried at 24 other places. Another learned potential climbed from 32 copies of the lowest tops. DFT tried 3 of the lowest paths, and a lower one may exist. Moves between sites and conformers are taken to be faster than the step. One calculator jumped between all these structures, which is the likely cause of any warning on its trajectory's energy.", "known_errors": ["Against 15 barriers of small molecules on Ru, Rh, Ir and NiAl, derived from measurements (three are those of functionals that match molecular beams, one of them RPBE), the mean absolute error was 0.41 eV (46% of the mean size) in rev-vdW-DF2, 0.50 (55%) in r²SCAN+rVV10, 0.35 (39%) in optB88-vdW and 0.16 (18%) in RPBE. On average rev-vdW-DF2 put the 7 from the gas 0.56 eV (77%) too low, the 5 splittings on the surface 0.29 eV (31%) too low and the 3 recombinations 0.28 eV (22%) too high. In rev-vdW-DF2, 29 differences between them of over 0.2 eV (0.87 on average) were 58% off, and 86% had the right sign. So rev-vdW-DF2 missed our pass mark (0.2 eV and 25%, with differences under 50% off and 85% right in sign). RPBE met it. Trends between faces are barely tested. No measured case had a halogen, a precursor or a large ligand, or was on Mo or a silicide.", "In all 26 whole reactions that were checked against tabulated enthalpies (of metal halides, carbonyls and RuO₄), all four methods put the way from the gaseous precursor to the film too far uphill, by a mean 1.6 to 1.9 eV a molecule (47% to 57% of the mean size). Their spread doesn't show this error, and how it's shared among the steps is unknown.", "A random 162 steps were searched again on PET-MAD alone, about three times as hard and from another seed. In rev-vdW-DF2 its top was over 0.1 eV lower (about 14% of a typical barrier) in 24, and that much higher in 11. Only 10 of the lower ones were converged saddles that lead to the products, and those were at most 0.5 eV lower.", "As a test of the program alone, VASP made r²SCAN+rVV10 single points on the same structures for 1099 steps of smaller fragments without spin. Its barriers differed from our DFT code's by a mean 0.004 eV (0.6% of their mean size), and by at most 0.03."], "outcome": "The top is a saddle that was converged on DFT's forces, with a negative curvature along its mode. DFT relaxations from its two sides gave the structures before and after it. Those could stop at 0.05 eV/Å, so either may be a shelf and no true minimum. The Ni–O distance is already 2.28 Å in the minimum before this saddle, as such a bond is stretched in the reactant too.", "top_above_the_reactants_eV": {"rev-vdW-DF2": 0.18, "r²SCAN+rVV10": 0.26, "optB88-vdW": 0.17, "RPBE": 0.11, "range": "0.15 eV, 83% of their mean size (0.09 eV without RPBE)"}, "top_above_the_free_molecule_eV": {"rev-vdW-DF2": -5.59, "r²SCAN+rVV10": -5.66, "optB88-vdW": -5.81, "RPBE": -3.47, "range": "2.34 eV, 46% of their mean size (0.22 eV without RPBE)", "signs": "agree"}, "reaction_energy_eV": {"rev-vdW-DF2": -0.78, "r²SCAN+rVV10": -0.75, "optB88-vdW": -0.75, "RPBE": -0.98, "range": "0.23 eV, 28% of their mean size (0.03 eV without RPBE)", "signs": "agree"}, "rates": {"about": "By transition-state theory, at kT/h over the highest in free energy of the top and the two sides, with no tunnelling, diffusion or count of equivalent paths. Where two fragments meet, a constant is per site, and is to be multiplied by both coverages. The adsorbate's atoms vibrate harmonically on a rigid slab, with imaginary modes and those under 50 cm⁻¹ raised to that, which understates the entropy of what is loosely bound.", "°C": [200, 300, 400], "forward": {"rev-vdW-DF2_zero_point_change_to_the_top_eV": -0.02, "rev-vdW-DF2_prefactor_over_the_top_at_300_°C_per_s": "5.7e+12", "log10_rate_constant_per_s": {"rev-vdW-DF2": [11.1, 11.4, 11.6], "r²SCAN+rVV10": [10.2, 10.7, 11.0], "optB88-vdW": [11.1, 11.4, 11.6], "RPBE": [11.8, 12.0, 12.1], "range": [1.6, 1.3, 1.1], "range_without_RPBE": [0.9, 0.7, 0.6]}}, "backward": {"rev-vdW-DF2_zero_point_change_to_the_top_eV": -0.03, "rev-vdW-DF2_prefactor_over_the_top_at_300_°C_per_s": "3.7e+12", "log10_rate_constant_per_s": {"rev-vdW-DF2": [2.6, 4.4, 5.6], "r²SCAN+rVV10": [2.2, 4.0, 5.3], "optB88-vdW": [3.0, 4.7, 5.9], "RPBE": [1.2, 3.2, 4.6], "range": [1.8, 1.5, 1.3], "range_without_RPBE": [0.8, 0.7, 0.6]}}, "from_the_gas": {"about": "Of an ideal gas that is trapped at every collision, and then either leaves or takes this step, on 15 sites a nm².", "collisions_per_site_and_s_at_10_Pa": [5000.0, 4500.0, 4200.0], "log10_chance_per_collision": {"rev-vdW-DF2": [0.0, 0.0, 0.0], "r²SCAN+rVV10": [0.0, 0.0, 0.0], "optB88-vdW": [0.0, 0.0, 0.0], "RPBE": [0.0, 0.0, 0.0], "range": [0.0, 0.0, 0.0], "range_without_RPBE": [0.0, 0.0, 0.0]}}}, "in_rev-vdW-DF2": {"apart": {"Ni(dmap)2*": "Ni to 4 Al and 1 Ni; O to 1 Al; N to 1 Al; O to 2 Al", "Ni(dmap)*": "Ni to 4 Al and 1 Ni; O to 2 Al", "dmap*": "O to 2 Al; N to 1 Al"}, "along_the_path": {"before": {"eV_against_the_top_on_the_structures_mesh": -0.17, "parting_Ni1–O8_Å": 2.28, "bonded": "Ni to 4 Al and 1 Ni; O to 1 Al; N to 1 Al; O to 2 Al"}, "top": {"eV_against_the_top_on_the_structures_mesh": 0.0, "parting_Ni1–O8_Å": 3.02, "bonded": "Ni to 4 Al and 1 Ni; O to 1 Al; N to 1 Al; O to 2 Al"}, "after": {"eV_against_the_top_on_the_structures_mesh": -0.53, "parting_Ni1–O8_Å": 3.59, "bonded": "Ni to 4 Al and 1 Ni; O to 2 Al (×2); N to 1 Al"}}, "at_the_top": {"bonds_to_the_slab_Å": {"Ni1–Al(s)": [2.31, 2.4, 2.42, 2.55], "Ni1–Ni(s)": [2.61], "O8–Al(s)": [1.78], "N12–Al(s)": [2.21], "O27–Al(s)": [1.9, 2.0]}, "own_bonds_Å": {"C2–C6": 1.53, "C6–O8": 1.39, "C6–C9": 1.53, "C9–N12": 1.5, "N12–C13": 1.48, "N12–C17": 1.49, "C21–C25": 1.52, "C25–O27": 1.44, "C25–C28": 1.53, "Ni1–N31": 2.02, "C28–N31": 1.49, "N31–C32": 1.49, "N31–C36": 1.48}, "bader_charge_e": -3.15, "bader_charges_e": {"Ni1": -1.19, "C2": 0.01, "C6": 0.61, "O8": -1.38, "C9": 0.26, "N12": -1.1, "C13": 0.27, "C17": 0.26, "C21": 0.02, "C25": 0.48, "O27": -1.42, "C28": 0.3, "N31": -0.93, "C32": 0.27, "C36": 0.29}, "work_function_eV": {"clean": 4.24, "with_it": 2.73}, "d_band_centre_of_the_bonded_atoms_when_clean_eV": -1.97, "largest_move_of_a_slab_atom_Å": 0.24, "wavenumbers_cm-1": "102i 53 60 73 77 84 106 125 145 149 157 175 189 195 203 210 218 232 236 246 249 256 270 277 313 323 332 349 353 378 412 448 464 488 496 504 522 531 544 806 819 837 870 890 899 914 946 970 980 994 998 1045 1065 1067 1078 1079 1087 1112 1138 1149 1156 1160 1173 1210 1212 1263 1268 1282 1284 1322 1339 1345 1350 1358 1364 1377 1382 1396 1401 1414 1417 1422 1423 1426 1427 1428 1433 1437 1439 1440 1441 1446 1452 2804 2830 2861 2867 2867 2876 2885 2892 2914 2921 2923 2959 2972 2982 2986 2989 2990 2992 3002 3004 3012 3019 3031 3067", "structure_Å": "Ni1 0.00 0.00 1.29; C2 4.05 -1.50 3.67; H3 4.82 -1.97 3.04; H4 3.20 -2.20 3.74; H5 4.46 -1.35 4.69; C6 3.57 -0.19 3.05; H7 2.86 0.28 3.77; O8 2.93 -0.44 1.84; C9 4.76 0.77 2.96; H10 5.12 0.93 4.00; H11 5.59 0.31 2.39; N12 4.50 2.12 2.37; C13 3.25 2.69 2.92; H14 3.27 2.65 4.03; H15 3.16 3.74 2.60; H16 2.38 2.13 2.54; C17 5.62 2.99 2.81; H18 5.63 3.05 3.91; H19 5.49 4.00 2.39; H20 6.57 2.56 2.46; C21 -1.76 4.09 3.49; H22 -0.81 4.55 3.81; H23 -2.37 3.87 4.38; H24 -2.30 4.82 2.88; C25 -1.49 2.82 2.69; H26 -2.47 2.36 2.40; O27 -0.81 3.20 1.47; C28 -0.69 1.83 3.52; H29 0.37 2.14 3.51; H30 -1.04 1.90 4.57; N31 -0.75 0.39 3.13; C32 -2.13 -0.12 3.31; H33 -2.82 0.37 2.61; H34 -2.46 0.04 4.35; H35 -2.14 -1.20 3.08; C36 0.11 -0.38 4.06; H37 0.11 -1.43 3.77; H38 1.14 0.01 4.02; H39 -0.26 -0.28 5.10; Ni(s) 0.34 0.04 -1.29; Al(s) 2.32 -0.01 0.23; Al(s) -1.82 0.00 -0.12; Al(s) 0.26 -2.07 0.07; Al(s) 0.22 2.11 0.16; Al(s) 4.41 2.07 0.16; Al(s) -1.68 4.05 0.01"}}, "notes": ["Whatever has over nine atoms other than H is in a wider cell than the rest. Each energy is taken against its own cell's clean slab."], "run_times": ["a search for a fragment's poses with the learned potential PET-MAD (165 atoms): 1,533 s on 16 vCPUs (Intel Xeon).", "a search for a step's saddles with the learned potential PET-MAD (165 atoms): 2,654 s on 16 vCPUs (AMD EPYC).", "rev-vdW-DF2 search for a saddle and its ends in our DFT code, with the learned potential PET-MAD choosing the steps, 6 runs (165 atoms): 408 to 2,036 s each on 16 vCPUs (AMD EPYC, Intel Xeon).", "rev-vdW-DF2 relaxation of a slab in our DFT code (126 atoms): 69 s on 16 vCPUs (Intel Xeon).", "rev-vdW-DF2 single point on a slab in our DFT code, with a search for lower electronic states, 3 runs (126 to 165 atoms): 41 to 1,336 s each on 16 vCPUs (AMD EPYC, Intel Xeon).", "r²SCAN+rVV10 single point on a slab in our DFT code, with a search for lower electronic states, 2 runs (126 to 165 atoms): 311 to 621 s each on 16 vCPUs (AMD EPYC, Intel Xeon).", "optB88-vdW single point on a slab in our DFT code, with a search for lower electronic states, 2 runs (126 to 165 atoms): 241 to 259 s each on 16 vCPUs (Intel Xeon).", "RPBE single point on a slab in our DFT code, with a search for lower electronic states, 2 runs (126 to 165 atoms): 112 to 196 s each on 16 vCPUs (Intel Xeon).", "searches for saddles and their ends with a learned potential, and not DFT (165 atoms): 11 s on one shared H100.", "rev-vdW-DF2 force constants of an adsorbate by finite differences in our DFT code, 7 runs (165 atoms): 992 to 1,571 s each on 16 vCPUs (AMD EPYC, Intel Xeon)."]}